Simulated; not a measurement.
{"series": "Selective deposition: Ru(cymene)(chd) [(1,3-cyclohexadiene)(p-cymene)ruthenium], after each inhibitor, on two surfaces. The first is bare Ru(0001), and the second is methylated amorphous SiO₂ (a model of SiOCH), with 2.8 Si–CH₃ and 1.4 OH per nm²", "what_changes": "the inhibitor", "about": "These values are gathered from the members' own records, and the series may have further members that aren't given here. A pair of members is compared in the methods that have both. The methods disagree on it if two put it in opposite orders, each by more than any stated margin, and it's otherwise too close to tell if one is within that margin. Signs are counted likewise. A percentage is null where the mean size is within the margin. Agreement between methods doesn't show that they're right.", "quantities": [{"quantity": "the inhibitor's binding energy on the first clean surface less that on the second, in eV, which is negative where the first binds it more strongly", "methods_and_checks": ["Plane-wave PAW DFT, on periodic slabs. Learned potentials quenched any glass and proposed the poses and paths, and r²SCAN+rVV10 refined the lowest, so it gives the structures, bond lengths and charges. The other functionals' energies are single points on those structures, with hybrids only where the slab has a gap. A lower pose or path may exist, and only a few sorts of first reaction were searched. This method's transition states missed our check against measurements: r²SCAN+rVV10 put 18 of 19, mostly of small molecules on silicon and metals, lower against the gas than experiments do, and was off by 0.38 eV on average (76% of their mean size, or 3.7 decades in a rate at 250 °C), and rev-vdW-DF2 by 0.30 eV (59%). A second check judged r²SCAN+rVV10's mean errors by pass marks that we fixed beforehand. Its measurements are mostly of small molecules, and its desorptions mostly of weakly bound ones, near 200 K. The 55 free-energy barriers to desorption from metals were 22% off, mostly too high, which passes, but is no better than guessing one value for all (rev-vdW-DF2 was 30% off, mostly too low, and misses). Without Au and Ag r²SCAN+rVV10's error is 32%, which would miss. The 31 on bare oxides and graphite were 18% off, which passes (rev-vdW-DF2 was 29% off, and misses). The 20 prefactors of desorption were 1.5 decades off, mostly too high, which only just passes, but is no better than guessing one value for all. The 16 free-energy barriers to a first reaction on metals were 26% off, mostly too low, which misses (rev-vdW-DF2 was 26% off, mostly too low, and misses). The 14 free-energy barriers to a layer's decomposition on metals were 51% off, mostly too high, which misses, and is no better than guessing one value for all (rev-vdW-DF2 was 50% off, and misses). The worst was four times too high, in a perfect layer that left its fragments no free site, and 3 more layers gave no value. The 10 chances that a precursor reacts at a collision were 4.2 decades off, too high in 8, which misses, and is no better than guessing one value for all (rev-vdW-DF2 was 4.0 decades off, too high in 8, and misses). About half of those references are our estimates from the dose that saturates a face, whereas the calculation is for its best site. The 12 chances that H₂ or CH₄ reacts at a collision with a metal were 1.6 decades off, too high in 12, which passes (rev-vdW-DF2 was 1.0 decades off, too high in 10, and passes). The 43 full layers' densities were 27% off, which misses. On metals the outcome was right for 42 of 43 molecules that react on heating, and 18 of 27 that leave whole, which misses. Another 5 of its slowest cases hadn't ended. No rate was checked for a precursor of Mo, Ru or Hf, on a native oxide, or for any precursor on a layer. These are calculated steps on ideal slabs, and no forecast of whether or where a film grows, even where the methods agree. A rule that we built on such steps called 22 of 50 published cases of selective deposition rightly (44%), where always saying “no selectivity” gets 25."], "members": [{"member": "AcOH [acetic acid]", "note": "Its binding on SiOCH has these doubts. The search for poses also met a reacted state (AcOH → C₂H₄O₂(CH₃)*, with what it took from the face in brackets) at about -1.0 eV in r²SCAN+rVV10, below the bound molecule and every product on the surface that is given. No path to it is given, so the molecule may be held more firmly than these values and rates suggest.", "r²SCAN+rVV10": -0.26, "rev-vdW-DF2": -0.13, "optB88-vdW": 0.0}, {"member": "BuSH [butanethiol]", "r²SCAN+rVV10": -1.33, "rev-vdW-DF2": -1.02, "optB88-vdW": -0.75}, {"member": "Hacac [acetylacetone (enol)]", "r²SCAN+rVV10": -1.32, "rev-vdW-DF2": -0.88, "optB88-vdW": -0.51}, {"member": "SiMe₂(NMe₂)₂ [bis(dimethylamino)dimethylsilane]", "r²SCAN+rVV10": -1.16, "rev-vdW-DF2": -0.76, "optB88-vdW": -0.56}, {"member": "SiMe₃(NMe₂) [(dimethylamino)trimethylsilane]", "r²SCAN+rVV10": -0.61, "rev-vdW-DF2": -0.31, "optB88-vdW": -0.17}, {"member": "aniline", "r²SCAN+rVV10": -2.55, "rev-vdW-DF2": -2.12, "optB88-vdW": -1.62}], "agreement": {"margin": 0.05, "all methods": {"on_each_member's_sign": {"agree": 5, "disagree": 0, "too_close_to_tell": 1}, "on_each_pair's_order": {"agree": 13, "disagree": 0, "too_close_to_tell": 2}}, "rev-vdW-DF2 against r²SCAN+rVV10": {"on_each_member's_sign": {"agree": 6, "disagree": 0}, "on_each_pair's_order": {"agree": 14, "disagree": 0, "too_close_to_tell": 1}, "mean_difference": 0.335, "mean_absolute_difference_as_percent_of_the_mean_size": 27.8, "mean_absolute_difference_in_changes_between_members_as_percent_of_their_mean_size": 14.7}, "optB88-vdW against r²SCAN+rVV10": {"on_each_member's_sign": {"agree": 5, "disagree": 0, "too_close_to_tell": 1}, "on_each_pair's_order": {"agree": 13, "disagree": 0, "too_close_to_tell": 2}, "mean_difference": 0.603, "mean_absolute_difference_as_percent_of_the_mean_size": 50.1, "mean_absolute_difference_in_changes_between_members_as_percent_of_their_mean_size": 32.5}}}]}